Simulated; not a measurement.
{"formula": "CaPd5", "space_group": "P6/mmm", "property": "optical response and colour of a metal", "method": {"name": "r²SCAN", "program": "dft", "known_error": "In our tests on 21 metals, its reflectance near 633 nm missed the measured one by 4 percentage points in the median, but by 19 to 28 in copper, TiN and AuAl₂, and in an earlier test by 38 in VN."}, "notes": ["The spectrum is that of independent particles, without local fields or spin–orbit coupling. The free electrons' damping isn't calculated, but taken as 0.1 eV. The transitions between bands are smeared by 0.1 eV, and their lifetimes, which would smooth peaks and dips, are left out.", "A reflectance is a flat surface's at normal incidence, and the colour is that of its mirror reflection in daylight. They and ε are means over polarisations. The film is free-standing and has that mean ε, and the sunlight is AM1.5G. The sphere is far smaller than the wavelength, and a value for a range is a mean over photon energy.", "The lowest plasmon is taken as the first energy at which ε₁ rises through zero with an ε₂ under 2, or under 5 if that zero is sharp. The strongest peak of energy loss can lie far higher."], "caution": "The crystal's structure or ground state is in some doubt; see the notes after the results.", "values": {"unscreened_plasma_energy_of_free_electrons_eV": 4.97, "least_unscreened_plasma_energy_over_polarisations_eV": 4.58, "polarisation_of_plasmon_and_onset": "along c", "lowest_plasmon_eV": 7.7, "interband_onset_eV": null, "reflectance_percent": {"450 nm": 57, "550 nm": 63, "633 nm": 66, "650 nm": 67}, "permittivity_at_633_nm": {"ε1": -11, "ε2": 17}, "interband_ε2": {"0.5 eV": 38, "0.75 eV": 37, "1 eV": 50, "1.25 eV": 41, "1.5 eV": 27, "2 eV": 16, "3 eV": 9.7, "5 eV": 4.7}, "plasmonic_quality_−ε1/ε2_at_633_nm": 0.65, "colour_CIELAB": {"L*": 83, "a*": 0, "b*": 5, "C*": 5}, "sunlight_absorbed_by_an_opaque_piece_percent": 33, "daylight_through_a_10_nm_film_percent": 27, "width_of_hyperbolic_range_eV": 0.0, "absorption_of_a_small_sphere_in_water_um2_per_um3": {"400 to 700 nm": 20, "700 to 1350 nm": 3.9}, "mean_interband_ε2_from_800_to_2500_nm": 39}, "structure": {"cell": {"a": 5.298, "c": 4.417}, "sites": [["Ca", "1a", 0, 0, 0], ["Pd", "2c", "1/3", "2/3", 0], ["Pd", "3g", 0.5, 0, 0.5]], "relaxed_in": "r²SCAN", "starting_structure": "a calculated one from the Materials Project"}, "ground_state": {"method": "r²SCAN", "program": "dft", "energy_above_hull_meV_per_atom": 8, "magnetic_order": "none"}, "notes_on_the_results": {"notes": ["The free electrons' plasma energy is 4.97 eV (4.6 across c and 5.7 along c). The plasmon is given for light polarised along c, where the crystal conducts best. With the transitions between bands, the lowest plasmon lies at 7.70 eV, where that polarisation's ε₁ rises through zero and ε₂, with the free electrons' part, is 1.1. By axis, the lowest plasmons are: none under 8 eV (a zero at 0.75 eV is too damped) across c and 7.70 eV along c.", "Up to 8 eV, the mean ε₂ of the transitions between bands has a local peak of 50 at 1.0 eV. For light polarised along c, the ε₂ of the transitions between bands is already over 1 at 0.3 eV, the lowest energy that is looked at, so no onset is given. A clear window, in which it stays under 1 just above the plasmon, is looked for only where the plasmon lies under 5 eV.", "At 633 nm, depending on the polarisation, it reflects 65% across c and 69% along c, a contrast of 3 points by the unrounded values.", "The absorption of a small sphere of it in water has no strong, clear peak between 0.5 and 5 eV, but rises to 103 μm² per μm³ by 5 eV. The sphere's plasmon needs ε₁ near −3.5 and a small ε₂.", "From 7.70 eV to 8 eV, the highest that is looked at, ε₁ is negative for one polarisation and positive for another, and that is the widest of several such stretches. But to count as hyperbolic it has to be larger in size than ε₂ in both, and no such range is 0.05 eV wide. Within that stretch it comes nearest at 7.82 eV, where ε is −0.29 + 1.8i across c and 0.18 + 1.1i along c.", "The remaining notes are on the crystal's structure and ground state.", "Learned potentials relaxed some other structures of this formula and put them higher, and DFT didn't calculate them, so one may still be lower."]}, "run_times": {"this_property": ["r²SCAN single point with independent-particle optics (6 atoms, 640 k-points, 63 empty bands): 5.8 min on 4 vCPUs (AMD EPYC)."]}}